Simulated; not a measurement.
{"formula": "BiCu3S3", "space_group": "P2_12_12_1", "property": "relaxed structure and ground state", "method": {"name": "vdW-DF-cx", "program": "VASP 6.6.1", "in_general": "The crystal is relaxed with density functional theory in VASP, a plane-wave PAW code, using vdW-DF-cx, a nonlocal van der Waals functional, with spin. DFT starts from a learned potential's guess (PET-MAD or PET-OMat) where that lies near the starting structure, and from the starting structure too where the guess goes far. A few collinear magnetic orders are tried wherever a moment survives, and the relaxation keeps the starting symmetry unless such an order lowers it. All this is at 0 K, for perfectly ordered crystals, without zero-point energy, spin–orbit coupling or a Hubbard U. VASP gives the energies, forces and stresses, and our own optimiser moves the atoms and the cell, with the stress corrected for the finite cutoff.", "caveats": ["Spin–orbit coupling, which is left out, may narrow or close this gap. In our tests on 266 insulators with bismuth, pooled over methods from PBE and r²SCAN to hybrids and G₀W₀, it took 0.45 eV off the gap in the median, and up to 1.7."]}, "values": {"volume_Å3_per_atom": 17.73, "density_g_per_cm3": 6.63, "formation_energy_eV_per_atom": -0.243, "band_gap_eV": 0.42, "least_direct_gap_eV": 0.79, "magnetic_order": "none"}, "structure": {"cell": {"a": 6.302, "b": 7.478, "c": 10.533}, "sites": [["Bi", "4a", 0.1053, 0.1518, 0.2611], ["Cu", "4a", -0.0097, 0.5564, 0.5505], ["Cu", "4a", 0.0086, 0.2126, 0.6067], ["Cu", "4a", 0.108, 0.3878, 0.922], ["S", "4a", 0.1189, 0.8141, 0.4259], ["S", "4a", 0.1325, 0.8291, 0.0731], ["S", "4a", 0.1529, 0.5439, 0.7416]], "relaxed_in": "vdW-DF-cx", "starting_structure": "a measured one from the Crystallography Open Database", "before_relaxation": {"space_group": "P2_12_12_1", "cell": {"a": 6.716, "b": 7.723, "c": 10.395}, "sites": [["Bi", "4a", 0.1286, 0.1972, 0.256], ["Cu", "4a", 0.0263, 0.5573, 0.5356], ["Cu", "4a", 0.0784, 0.1904, 0.6047], ["Cu", "4a", 0.1376, 0.3518, 0.9017], ["S", "4a", 0.0862, 0.8214, 0.4305], ["S", "4a", 0.0922, 0.8177, 0.0633], ["S", "4a", 0.1092, 0.5542, 0.7462]]}}, "measured": ["Measured at an unlisted temperature: a = 6.716 Å, b = 7.723 Å and c = 10.395 Å (Kocman and Nuffield, Acta Crystallographica B, 1973; COD 9007578). The relaxed volume is 7.9% smaller. In the measured cell, the relaxed fractional coordinates put the farthest atom 0.50 Å from its measured place. One Bi atom's 3 nearest S in the measured crystal lie at a mean of 2.59 Å, and in the relaxed one the same atoms lie at a mean of 2.70 Å. One Cu atom's 2 nearest Cu in the measured crystal lie at a mean of 2.68 Å, and in the relaxed one the same atoms lie at a mean of 2.74 Å. Either the calculation or the measurement may be at fault, since published coordinates are often much less sure than the cell."], "notes_on_the_results": {"notes": ["Relaxed BiCu₃S₃: space group P2_12_12_1, 28 atoms in the primitive cell, 17.73 Å³ per atom, 6.63 g/cm³", "Neighbours: Bi has 6 S at 2.66 to 3.20 Å and 1 Cu at 3.07 Å [2 more S at 3.68 to 3.75 Å]. Cu1 has 4 S at 2.26 to 2.55 Å and 3 Cu (1 at 2.57, 1 at 2.64 and 1 at 2.90 Å) [CuS₄, with angles of 92 to 129°]. Cu2 has 4 S (3 at 2.27 to 2.31 and 1 at 3.00 Å), 2 Cu at 2.56 and 2.64 Å and 1 Bi at 3.07 Å [CuS₄, with angles of 84 to 129°]. Cu3 has 3 S (1 at 2.22, 1 at 2.25 and 1 at 2.29 Å) and 3 Cu (1 at 2.56, 1 at 2.57 and 1 at 2.90 Å). S1 has 4 Cu at 2.22 to 2.55 Å and 2 Bi at 2.71 and 3.07 Å. S2 has 3 Cu (1 at 2.27, 1 at 2.28 and 1 at 2.31 Å) and 2 Bi at 2.66 and 3.13 Å. S3 has 4 Cu (3 at 2.25 to 2.28 and 1 at 3.00 Å) and 2 Bi at 2.75 and 3.20 Å. The shortest Bi–Bi distance is 3.97 Å.", "DFT ends in this structure from the starting structure. From a learned potential's guess it ends with 28 of the 28 atoms over 0.15 Å from their places here, by up to 0.59 Å for Cu, in a cell that is strained by up to 7%. That is 167 meV higher for all 28 atoms together.", "Formation energy: −0.243 eV per atom, from rhombohedral Bi (space group R-3m), fcc Cu (space group Fm-3m) and orthorhombic S₈ (space group Fddd).", "Magnetism: no moments survive from a start with parallel spins.", "Band gap (vdW-DF-cx): 0.42 eV, indirect, from Γ to a point near k = (0.5, 0.09, 0.5). The least direct gap is 0.79 eV, at a point near k = (0.17, 0.4, 0). Spin–orbit coupling, which is left out, may narrow or close this gap. In our tests on 266 insulators with bismuth, pooled over methods from PBE and r²SCAN to hybrids and G₀W₀, it took 0.45 eV off the gap in the median, and up to 1.7. Here k is in the reciprocal axes of the conventional cell."]}, "run_times": {"this_calculation": ["The learned potential PET-MAD, first guess at the structure, which DFT may not use (28 atoms): 15 s on 4 vCPUs (Intel Xeon).", "VASP, vdW-DF-cx single point, 7 runs (28 atoms): from 2.3 min (12 k-points, spin-polarised, light settings) to 5.1 min (64 k-points) on 32 vCPUs (AMD EPYC), summing to 27 min.", "The learned potential PET-OMat, finite-difference Hessian to precondition DFT's relaxation, 4 runs (28 atoms): 13 to 18 s each on 4 vCPUs (AMD EPYC), summing to 65 s.", "VASP, vdW-DF-cx relaxation, 4 runs (28 atoms): from 5.8 min (12 k-points, 3 steps) to 20 min (12 k-points, 16 steps) on 32 vCPUs (AMD EPYC), summing to 41 min.", "VASP, vdW-DF-cx single point with band energies (28 atoms, 48 k-points, bands at 146 k-points): 17 min on 32 vCPUs (AMD EPYC).", "Together these used 45 vCPU-hours."]}}